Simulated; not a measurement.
{"formula": "Tl2TcI4Br2", "space_group": "C2/m", "property": "orbital make-up of the electronic states", "method": {"name": "r²SCAN+rVV10, with Löwdin's projections of the states", "program": "our DFT code", "known_error": "In our tests on 61 crystals, our DFT code and VASP agreed within 0.05 eV on a centre and 1 point on a share nine times in ten, but another choice of orbitals often changes a share by 10 to 60% of itself, and typically moves a centre by 0.1 eV, or by 0.3 for an early metal's d and 0.7 for a metal's p."}, "notes": ["Our DFT code projects the states on free atoms' orbitals, made orthogonal by Löwdin's method, and our own script averages over energy, so counts and shares are approximate.", "A shell's centre is the mean energy of the middle 80% of its filled states, over all its element's atoms, and its marks are the means around their 10% and 90% points. Its count includes its share of the bonds, so a formally empty shell has one too.", "The shares of the highest filled and the lowest empty state are means over any states that are degenerate with them. Those within 0.3 eV can differ, since a flatter band nearby can outweigh that state.", "The rest of the states lies in shells that aren't named, such as most elements' outer s, or in no orbital, as between the atoms. Most metals' empty p shells aren't projected on, so their neighbours' counts and shares take in part of that weight.", "These states are calculated without spin–orbit coupling, which would split Br 4p, I 5p and Tl 6p.", "The remaining notes are on the crystal's structure and ground state.", "Without a U, the gap in r²SCAN+rVV10 of a compound with moments on an open d shell can be several times too narrow.", "With spin–orbit coupling a gap in r²SCAN+rVV10 is usually too narrow, so it needn't be nearer the real one than the gap without.", "r²SCAN+rVV10 can choose the wrong magnetic order, or give one to a crystal that really has none."], "values": {"filled_shells": {"Tl 6s": {"electrons_per_atom": 2.0, "centre_eV": -4.14, "lower_mark_eV": -5.0, "upper_mark_eV": -1.2}, "Tl 6p": {"electrons_per_atom": 0.9, "centre_eV": null, "lower_mark_eV": null, "upper_mark_eV": -0.8}, "Tc 4d": {"electrons_per_atom": 5.5, "centre_eV": -2.85, "lower_mark_eV": -4.2, "upper_mark_eV": -0.7}, "I 5p": {"electrons_per_atom": 5.2, "centre_eV": -1.69, "lower_mark_eV": -3.8, "upper_mark_eV": -0.4}, "Br 4p": {"electrons_per_atom": 5.3, "centre_eV": -2.27, "lower_mark_eV": -4.2, "upper_mark_eV": -0.6}}, "shares_within_0.3_eV_of_the_valence_band_top_percent": {"I 5p": 80, "Br 4p": 12, "Tc 4d": 5, "Tl 6s": 2, "Tl 6p": 1, "the rest": 1}, "shares_within_0.3_eV_of_the_conduction_band_bottom_percent": {"Tc 4d": 77, "I 5p": 14, "Tl 6p": 5, "Tl 6s": 1, "the rest": 3}, "shares_of_the_highest_filled_state_percent": {"I 5p": 98, "Br 4p": 1, "Tc 4d": 1}, "shares_of_the_lowest_empty_state_percent": {"Tc 4d": 80, "I 5p": 8, "Tl 6p": 7, "Tl 6s": 1, "the rest": 3}}, "structure": {"cell": {"a": 12.617, "b": 7.814, "c": 7.967, "beta": 128.19}, "sites": [["Tl", "4i", 0.2493, 0, 0.7193], ["Tc", "2a", 0, 0, 0], ["I", "8j", 0.0337, 0.2455, 0.793], ["Br", "4i", 0.2487, 0, 0.2998]], "relaxed_in": "r²SCAN+rVV10", "starting_structure": "a calculated one from the Alexandria database"}, "ground_state": {"method": "r²SCAN+rVV10", "program": "our DFT code", "energy_above_hull_meV_per_atom": 0, "magnetic_order": "antiferromagnetic"}, "notes_on_the_results": {"notes": ["Part of Tl 6p lies far down, among the s bands, which pull its lower mark down to −12.7 eV, and can pull its centre too, which comes out at −3.92 eV, so neither is given as a value.", "Energies are from the valence-band top, and states are counted down to −12 eV, or −17 for Tl 6s, Tl 6p, I 5p and Br 4p. A shell may have gaps between its marks, so its centre is a mean and needn't be a level. Weight in a distant band can pull a mark far out, and the centre too."]}, "run_times": {"this_property": ["Our DFT code, r²SCAN+rVV10 single point with density of states (18 atoms, 48 k-points, 294-point k-mesh for the density of states, spin-polarised): 96 s on 16 vCPUs (AMD EPYC)."]}}